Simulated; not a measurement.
{"formula": "Tl2Fe3S4", "space_group": "Ibam", "property": "electric field gradients and quadrupole couplings", "method": {"name": "r²SCAN", "program": "dft", "known_error": "In our tests on 74 crystals, none a known magnet or with a U, 83 quadrupole couplings lay typically 10% from the measured ones, but small ones can be far off, and in four salts with nearly degenerate d orbitals Fe's Mössbauer splittings were mostly 1.6 to 3 times too large."}, "notes": ["The gradients are for atoms at rest. Vzz is the tensor's principal value of largest size. A coupling is the size of eQVzz/h, for the isotope's tabulated quadrupole moment Q (Stone, IAEA, INDC(NDS)-0833, 2021). A site's number counts its element's sites in the structure's order.", "Spin–orbit coupling is left out, which can move the gradients at and beside Tl. In our tests it moved some heavy elements' by next to nothing, and Bi's in Bi₂Se₃ by over half.", "We haven't compared a gradient at Tl with measurement, so the known error doesn't cover it.", "The remaining notes are on the crystal's structure and ground state.", "r²SCAN's large moments can open a gap in a chalcogenide or pnictide of Fe, Co or Ni that is really a metal, as FeSe is, though a real gap may also be over twice as wide.", "r²SCAN can choose the wrong magnetic order, or give one to a crystal that really has none."], "caution": "Some of these results are doubtful; see the notes after them.", "structure": {"cell": {"a": 5.397, "b": 10.543, "c": 13.666}, "sites": [["Tl", "8j", 0.237, 0.3759, 0], ["Fe", "4a", 0, 0, 0.25], ["Fe", "8g", 0, 0.2584, 0.25], ["S", "16k", 0.2389, 0.1285, 0.1487]], "relaxed_in": "r²SCAN", "starting_structure": "a measured one from the Crystallography Open Database"}, "values": {"sites": {"Tl": {"Vzz_1e21_V_per_m2": -1.47, "asymmetry": 0.97}, "Fe1": {"Vzz_1e21_V_per_m2": -4.1, "asymmetry": 0.42}, "Fe2": {"Vzz_1e21_V_per_m2": -5.26, "asymmetry": 0.69}, "S": {"Vzz_1e21_V_per_m2": -2.46, "asymmetry": 0.43, "isotope": "33S", "quadrupole_coupling_size_MHz": 4.12, "highest_NQR_line_MHz": 2.12}}}, "ground_state": {"method": "r²SCAN", "program": "dft", "energy_above_hull_meV_per_atom": 0, "magnetic_order": "antiferromagnetic"}, "notes_on_the_results": {"notes": ["By Löwdin's projections, S's p orbital along the axis of Vzz holds 1.65 electrons, and the two across it 1.59 each on average. These counts move charge from anions to cations, so they compare only between sites with like neighbours, and to about 0.03 electron. In our tests an imbalance of under 0.2 electron followed the gradient poorly.", "The gradients are those of the magnetic state, whose order, uneven filling of the orbitals or slight distortion can give a site a gradient or an asymmetry that the structure's symmetry forbids. Where it makes a site's atoms differ, the largest is given. Vzz runs from −2.46 to −1.94 at S and from −1.47 to −1.42 at Tl. An NQR line leaves out the hyperfine field of that order, which would split it.", "Where the asymmetry is near 1, Vzz's sign and axis say little.", "The remaining notes are on the crystal's structure and ground state.", "In its magnetic order, a distortion strains the crystal by up to 0.4% and shifts atoms by up to 0.09 Å, which is averaged out in the structure that is given.", "The ground state's band edges weren't searched for again with spin–orbit coupling, so its gap with that may be too wide."]}, "run_times": {"this_property": ["r²SCAN single point with electric field gradients (36 atoms, 96 k-points, spin-polarised): 2.2 min on 16 vCPUs (AMD EPYC).", "r²SCAN single point (36 atoms, 96 k-points, spin-polarised): 2.8 min on 16 vCPUs (AMD EPYC).", "Together these used 79 vCPU-minutes."]}}